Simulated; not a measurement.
{"formula": "CaV2(PO4)3", "space_group": "C2", "property": "electric field gradients and quadrupole couplings", "method": {"name": "r²SCAN+U (U = 1 eV on V)", "program": "dft", "known_error": "In our tests on 74 crystals, none a known magnet or with a U, 83 quadrupole couplings lay typically 10% from the measured ones, but small ones can be far off, and in four salts with nearly degenerate d orbitals Fe's Mössbauer splittings were mostly 1.6 to 3 times too large."}, "notes": ["The gradients are for atoms at rest. Vzz is the tensor's principal value of largest size. A coupling is the size of eQVzz/h, for the isotope's tabulated quadrupole moment Q (Stone, IAEA, INDC(NDS)-0833, 2021). A site's number counts its element's sites in the structure's order.", "The gradients are those of the magnetic state, whose order, uneven filling of the orbitals or slight distortion can give a site a gradient or an asymmetry that the structure's symmetry forbids. Where it makes a site's atoms differ, the largest is given. An NQR line leaves out the hyperfine field of that order, which would split it.", "The remaining notes are on the crystal's structure and ground state.", "In our tests on oxides, the gap in r²SCAN with a U missed measured ones by 0.5 eV on average, and was about as often too wide as too narrow.", "r²SCAN+U can choose the wrong magnetic order, or give one to a crystal that really has none.", "With a U, an order of the d orbitals can distort a crystal far more than it really does."], "caution": "Some of these results are doubtful; see the notes after them.", "structure": {"cell": {"a": 14.792, "b": 8.54, "c": 8.753, "beta": 124.6}, "sites": [["Ca", "4c", 0.249, 0, 0.2469], ["V", "4c", 0.1037, 0.0015, 0.8116], ["V", "4c", 0.1049, 0.5007, 0.3164], ["P", "2a", 0, 0.2118, 0], ["P", "2b", 0, 0.2881, 0.5], ["P", "4c", 0.1443, 0.6463, 0.9991], ["P", "4c", 0.1436, 0.8577, 0.5003], ["O", "4c", 0.0363, 0.9115, 0.3215], ["O", "4c", 0.0445, 0.5808, 0.8207], ["O", "4c", 0.0605, 0.1876, 0.6772], ["O", "4c", 0.0698, 0.3068, 0.1765], ["O", "4c", 0.0808, 0.1029, 0.9908], ["O", "4c", 0.0879, 0.3878, 0.5076], ["O", "4c", 0.1479, 0.619, 0.1728], ["O", "4c", 0.1502, 0.9043, 0.6757], ["O", "4c", 0.1531, 0.6793, 0.505], ["O", "4c", 0.1542, 0.8264, 0.9872], ["O", "4c", 0.2361, 0.9351, 0.4978], ["O", "4c", 0.2448, 0.5751, 0.011]], "relaxed_in": "r²SCAN+U (U = 1 eV on V)", "starting_structure": "a guess, made by putting other elements into another crystal's structure, and relaxing or resizing it with learned potentials"}, "values": {"sites": {"Ca": {"Vzz_1e21_V_per_m2": -5.28, "asymmetry": 0.08, "isotope": "43Ca", "quadrupole_coupling_size_MHz": 5.21, "highest_NQR_line_MHz": 1.11}, "V1": {"Vzz_1e21_V_per_m2": -10.6, "asymmetry": 0.08, "Vzz_axis": "at 58° to its shortest bond (to O)", "isotope": "51V", "quadrupole_coupling_size_MHz": 13.3, "highest_NQR_line_MHz": 2.85}, "V2": {"Vzz_1e21_V_per_m2": -7.08, "asymmetry": 0.96, "Vzz_axis": "at 72° to its shortest bond (to O)", "isotope": "51V", "quadrupole_coupling_size_MHz": 8.91, "highest_NQR_line_MHz": 1.72}, "P1": {"Vzz_1e21_V_per_m2": 1.34, "asymmetry": 0.47}, "P2": {"Vzz_1e21_V_per_m2": 2.03, "asymmetry": 0.65}, "P3": {"Vzz_1e21_V_per_m2": 1.64, "asymmetry": 0.8}, "P4": {"Vzz_1e21_V_per_m2": 1.65, "asymmetry": 0.53}, "O1": {"Vzz_1e21_V_per_m2": 9.95, "asymmetry": 0.12, "isotope": "17O", "quadrupole_coupling_size_MHz": 6.16, "highest_NQR_line_MHz": 1.84}, "O2": {"Vzz_1e21_V_per_m2": 9.46, "asymmetry": 0.05, "isotope": "17O", "quadrupole_coupling_size_MHz": 5.86, "highest_NQR_line_MHz": 1.76}, "O3": {"Vzz_1e21_V_per_m2": 9.9, "asymmetry": 0.13, "isotope": "17O", "quadrupole_coupling_size_MHz": 6.13, "highest_NQR_line_MHz": 1.83}, "O4": {"Vzz_1e21_V_per_m2": 9.57, "asymmetry": 0.18, "isotope": "17O", "quadrupole_coupling_size_MHz": 5.92, "highest_NQR_line_MHz": 1.77}, "O5": {"Vzz_1e21_V_per_m2": 9.51, "asymmetry": 0.31, "isotope": "17O", "quadrupole_coupling_size_MHz": 5.88, "highest_NQR_line_MHz": 1.73}, "O6": {"Vzz_1e21_V_per_m2": 9.18, "asymmetry": 0.43, "isotope": "17O", "quadrupole_coupling_size_MHz": 5.68, "highest_NQR_line_MHz": 1.65}, "O7": {"Vzz_1e21_V_per_m2": 9.6, "asymmetry": 0.18, "isotope": "17O", "quadrupole_coupling_size_MHz": 5.94, "highest_NQR_line_MHz": 1.77}, "O8": {"Vzz_1e21_V_per_m2": 10.0, "asymmetry": 0.14, "isotope": "17O", "quadrupole_coupling_size_MHz": 6.22, "highest_NQR_line_MHz": 1.86}, "O9": {"Vzz_1e21_V_per_m2": 9.22, "asymmetry": 0.37, "isotope": "17O", "quadrupole_coupling_size_MHz": 5.71, "highest_NQR_line_MHz": 1.67}, "O10": {"Vzz_1e21_V_per_m2": 9.49, "asymmetry": 0.3, "isotope": "17O", "quadrupole_coupling_size_MHz": 5.87, "highest_NQR_line_MHz": 1.73}, "O11": {"Vzz_1e21_V_per_m2": 9.18, "asymmetry": 0.34, "isotope": "17O", "quadrupole_coupling_size_MHz": 5.68, "highest_NQR_line_MHz": 1.67}, "O12": {"Vzz_1e21_V_per_m2": 9.47, "asymmetry": 0.29, "isotope": "17O", "quadrupole_coupling_size_MHz": 5.86, "highest_NQR_line_MHz": 1.73}}}, "ground_state": {"method": "r²SCAN+U", "program": "dft", "energy_above_hull_meV_per_atom": 1, "magnetic_order": "antiferromagnetic"}, "notes_on_the_results": {"notes": ["By Löwdin's projections, V1's d orbitals hold 3.06 electrons, and dxy + dx²−y² − (dxz + dyz)/2 − dz² is −0.61, with z along the axis of Vzz; V2's d orbitals hold 3.13 electrons, and dxy + dx²−y² − (dxz + dyz)/2 − dz² is −0.51, with z along the axis of Vzz. These counts move charge from anions to cations, so they compare only between sites with like neighbours, and to about 0.03 electron. A positive imbalance makes Vzz more positive, but uneven p orbitals, which aren't counted, often outweigh it.", "Where the asymmetry is near 1, Vzz's sign and axis say little.", "The remaining notes are on the crystal's structure and ground state.", "The crystal's structure is within 0.1 Å of space group R32.", "The crystal's relaxation began in space group R-3c with 36 atoms in the primitive cell, and didn't keep that symmetry.", "The electrons with a U may settle in several states, and this is the lowest that a search found in this cell."]}, "run_times": {"this_property": ["r²SCAN+U single point with electric field gradients (72 atoms, 60 k-points, spin-polarised): 3.6 min on 16 vCPUs (AMD EPYC).", "r²SCAN+U single point (72 atoms, 60 k-points, spin-polarised): 4.5 min on 16 vCPUs (AMD EPYC).", "Together these used 2.2 vCPU-hours."]}}